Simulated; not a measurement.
{"formula": "Cu2GaBSe4", "space_group": "I-4", "property": "surface energy and band edges", "of": {"face": "(1 0 2)", "terminations": ["Se, with Cu2GaBSe2 at 0.20 Å beneath it as cut", "Se, with Cu2GaBSe2 at 0.17 Å beneath it as cut"]}, "method": {"name": "r²SCAN on a slab, with HSE06 for the band edges that are marked so", "program": "dft", "known_error": "In our tests on ten faces, ionisation energies were on average 0.4 eV off in HSE06 and 0.8 in r²SCAN, and up to 1.1 and 1.7 too low (MgO), and seven faces' affinities 0.3 and 0.4 eV off on average, and up to 0.9 and 1.2; the surface energy is untested."}, "notes": ["The band edges are the crystal's own, and leave out the face's states in the gap, which either side may hold.", "The cut breaks 4.9 Cu–Se (2.38 to 2.43 Å), 2.4 B–Se (2.09 Å) and 2.4 Ga–Se (2.42 Å) bonds per nm², for the two new faces together.", "The slab's two sides differ, so its energy and stress are their means, and any pair of numbers is in the order of the terminations.", "The slab is bare and stoichiometric. A learned potential (PET-OMat) chose its cut and starting positions, from which r²SCAN relaxed it, with its middle held. A reconstruction may have been missed.", "The remaining notes are on the crystal's structure and ground state.", "r²SCAN puts Cu's and Ag's filled d levels too high, so such a compound's gap is typically 0.6 to 1.1 eV too narrow, and can close."], "values": {"mean_surface_energy_J_per_m2": 0.41, "ionisation_energy_eV": [5.12, 5.12], "electron_affinity_eV": [3.82, 3.82], "ionisation_energy_hse06_eV": [5.65, 5.65], "electron_affinity_hse06_eV": [3.54, 3.54], "filled_surface_states_above_valence_top_eV": 0.11, "empty_surface_states_below_conduction_bottom_eV": 0.38, "mean_tensile_surface_stress_averaged_over_directions_N_per_m": 0.4, "outer_atoms_move_out_from_slab_middle_A": [{"Se": 0.16}, {"Se": 0.4}]}, "structure": {"cell": {"a": 5.434, "c": 10.452}, "sites": [["Cu", "2a", 0, 0, 0], ["Cu", "2c", 0, 0.5, 0.25], ["Ga", "2b", 0, 0, 0.5], ["B", "2d", 0, 0.5, 0.75], ["Se", "8g", 0.2204, 0.2728, 0.8635]], "relaxed_in": "r²SCAN", "starting_structure": "a calculated one, made by putting other elements into a structure from the Materials Project or the Crystallography Open Database and relaxing it with the learned potential PET-OMat", "slab": {"atoms": 72, "thickness_A": 16.9, "surface_cell": {"a": 5.43, "b": 15.08, "gamma": 90.0}}}, "ground_state": {"method": "r²SCAN", "program": "dft", "energy_above_hull_meV_per_atom": 36, "magnetic_order": "none"}, "run_times": {"this_property": ["The learned potential PET-OMat, first guess at the structure, which DFT may not use (8 atoms): 11 s on 4 vCPUs (AMD EPYC).", "The learned potential PET-OMat, screening and relaxations of candidate slabs, 3 runs (at most 128 atoms): from 50 s (1 face) to 7.9 min (14 faces) on 16 vCPUs, summing to 10 min.", "r²SCAN single point, 14 runs: from 15 s (24 atoms, 16 k-points, cell with vacuum) to 3.8 min (72 atoms, 40 k-points, cell with vacuum) on 16 vCPUs (AMD EPYC), summing to 12 min.", "r²SCAN single point, 4 runs: from 17 s (8 atoms, 104 k-points) to 25 s (24 atoms, 6 k-points, cell with vacuum) on 4 vCPUs (AMD EPYC), summing to 83 s.", "r²SCAN single point, 4 runs: from 8 s (8 atoms, 112 k-points) to 82 s (24 atoms, 16 k-points, cell with vacuum) on 4 vCPUs, summing to 2.1 min.", "r²SCAN relaxation in a fixed cell (24 atoms, 9 k-points, cell with vacuum, 5 steps): 47 s on 4 vCPUs (AMD EPYC 9R45).", "r²SCAN relaxation in a fixed cell, 7 runs (cell with vacuum): from 22 s (24 atoms, 9 k-points, 5 steps) to 2.0 min (72 atoms, 10 k-points, 6 steps) on 16 vCPUs (AMD EPYC), summing to 5.1 min.", "r²SCAN single point with band energies, 4 runs (cell with vacuum): from 64 s (40 atoms, 16 k-points, bands at 29 k-points) to 3.3 min (72 atoms, 12 k-points, bands at 22 k-points) on 16 vCPUs (AMD EPYC), summing to 6.6 min.", "r²SCAN single point with band energies, 2 runs (8 atoms, bands at 1 k-point): 8 s (4×4×4 k-mesh) and 15 s (5×5×5 k-mesh) on 4 vCPUs (AMD EPYC).", "HSE06 single point with band energies (8 atoms, 5×5×5 k-mesh, bands at 2 k-points): 25 s on 16 vCPUs (AMD EPYC).", "HSE06 single point, 4 runs (cell with vacuum): from 33 s (24 atoms, 4 k-points) to 3.5 min (48 atoms, 6 k-points) on 16 vCPUs (AMD EPYC), summing to 5.6 min.", "Together these used 11 vCPU-hours.", "These runs were for 4 cuts of its faces together."]}}